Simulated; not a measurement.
{"formula": "Cu3TaTeSe2S", "space_group": "Cm", "property": "Seebeck coefficient against doping and temperature", "of": {"carriers": "electrons"}, "method": {"name": "Boltzmann equation at a constant relaxation time, on HSE06's bands with spin–orbit coupling, as our own script fitted them to its levels and r²SCAN's", "program": "The DFT code and BoltzTraP2 26.3.1", "known_error": "In our only tests with gaps over 1 eV in r²SCAN, on three oxides and TiCoSb, whose gaps reach 2.2 eV, it fell short of all 14 measured coefficients, typically by a third."}, "notes": ["BoltzTraP2 interpolated the bands from 508 k-points that symmetry leaves distinct, and misses further points near the edges by about 2 meV.", "Each mass is that of one parabolic band with as many electrons and the same conductivity or Seebeck coefficient.", "The values without an axis are for grains of all orientations side by side. In so low a symmetry the axes are the conductivity's principal ones, which are found anew at each doping and temperature.", "While one sign of carrier conducts, the coefficient depends on how the relaxation time changes with energy, and not on its length. The second set of values has scattering in proportion to the density of states, which in doped crystals missed measurements by more, nearly always falling short, and sometimes had the wrong sign.", "The highest power factor is sought among the dopings of 10¹⁷ to 10²¹ per cm³ that give the coefficient the carriers' own sign, and leave the Fermi level within 0.5 eV of the gap.", "Doping only moves the Fermi level in the static crystal's bands, which is crude at 10²¹ per cm³. Phonon drag and polarons are left out, and whether the crystal can be so doped or so heated isn't calculated.", "The remaining notes are on the crystal's structure and ground state.", "r²SCAN puts Cu's and Ag's filled d levels too high, so such a compound's gap is typically 0.6 to 1.1 eV too narrow, and can close."], "values": {"net_doping_per_cm3": [1e+18, 1e+19, 1e+20, 1e+21], "seebeck_coefficient_microvolt_per_K": {"300 K": [-632, -435, -242, -77], "600 K": [-708, -509, -312, -120], "900 K": [-742, -544, -345, -148]}, "seebeck_coefficient_with_scattering_by_density_of_states_microvolt_per_K": {"300 K": [-566, -369, -187, -52], "600 K": [-660, -462, -267, -88], "900 K": [-703, -504, -307, -114]}, "seebeck_coefficient_by_axis_microvolt_per_K": {"best conducting": {"300 K": [-622, -424, -232, -81], "600 K": [-699, -501, -304, -123], "900 K": [-745, -547, -349, -151]}, "second": {"300 K": [-637, -439, -247, -72], "600 K": [-712, -514, -316, -115], "900 K": [-736, -538, -340, -144]}, "third": {"300 K": [-642, -444, -251, -78], "600 K": [-712, -514, -316, -120], "900 K": [-745, -546, -348, -150]}}, "conductivity_over_relaxation_time_1e18_per_ohm_m_s": {"300 K": [0.021, 0.21, 2.2, 21], "600 K": [0.02, 0.2, 2.0, 18], "900 K": [0.017, 0.17, 1.7, 15]}, "conductivity_over_relaxation_time_by_axis_1e18_per_ohm_m_s": {"best conducting": {"300 K": [0.025, 0.25, 2.5, 22], "600 K": [0.022, 0.22, 2.2, 20], "900 K": [0.018, 0.18, 1.8, 16]}, "second": {"300 K": [0.021, 0.21, 2.2, 22], "600 K": [0.021, 0.21, 2.1, 19], "900 K": [0.018, 0.18, 1.8, 15]}, "third": {"300 K": [0.018, 0.18, 1.8, 19], "600 K": [0.018, 0.18, 1.8, 16], "900 K": [0.015, 0.15, 1.5, 14]}}, "fermi_level_above_the_conduction_band_bottom_eV": {"300 K": [-0.12, -0.06, 0.01, 0.12], "600 K": [-0.3, -0.18, -0.06, 0.1], "900 K": [-0.5, -0.32, -0.14, 0.07]}, "conductivity_mass_in_electron_masses": {"300 K": [1.3, 1.3, 1.3, 1.3], "600 K": [1.4, 1.4, 1.4, 1.5], "900 K": [1.6, 1.6, 1.7, 1.9]}, "seebeck_mass_in_electron_masses": {"300 K": [2.9, 2.9, 3.0, 2.7], "600 K": [2.6, 2.6, 2.6, 2.2], "900 K": [2.3, 2.3, 2.3, 2.0]}, "highest_power_factor_over_relaxation_time_1e10_W_per_m_K2_s": {"300 K": 16, "600 K": 30, "900 K": 35}, "doping_at_that_power_factor_per_cm3": {"300 K": 4e+20, "600 K": 5e+20, "900 K": 6e+20}, "seebeck_coefficient_at_that_power_factor_microvolt_per_K": {"300 K": -145, "600 K": -176, "900 K": -187}, "gap_of_these_bands_eV": 2.11}, "structure": {"cell": {"a": 8.033, "b": 8.074, "c": 5.712, "beta": 92.48}, "sites": [["Cu", "2a", 0, 0, 0], ["Cu", "4b", 0.2443, 0.2432, 0.4933], ["Ta", "2a", 0.992, 0, 0.4983], ["Te", "2a", 0.7204, 0, 0.2189], ["Se", "4b", 0.4995, 0.2533, 0.7441], ["S", "2a", 0.2235, 0, 0.2729]], "relaxed_in": "r²SCAN", "starting_structure": "a calculated one from the Materials Project"}, "ground_state": {"method": "r²SCAN", "program": "dft", "energy_above_hull_meV_per_atom": 0, "magnetic_order": "none"}, "notes_on_the_results": {"notes": ["The bands are r²SCAN's, corrected by a fit to HSE06's own levels at 40 k-points. Near the edges the fit misses a point that is left out of it by about 6 meV, on average.", "The bands have a gap of 2.11 eV, against a gap of 1.53 eV in r²SCAN with spin–orbit coupling.", "Within 0.3 eV of their bottom, the conduction bands have minima at the zone-boundary point k = (0.5, 0.5, 0) (2 valleys) and at the zone-boundary point k = (0, 0, 0.5) (one valley, 0.03 eV higher). Here k is in the reciprocal axes of the conventional cell. Valleys with a barrier of under 15 meV between them count as one."]}, "run_times": {"this_property": ["r²SCAN+SOC single point with band energies, 8 runs (8 atoms, 48 k-points): from 14 s (bands at 10 k-points) to 45 s (bands at 101 k-points) on 16 vCPUs, summing to 3.6 min.", "Gaussian-process model of a hybrid's correction to the bands, 3 runs: 3 to 5 s each on 4 vCPUs, summing to 12 s.", "HSE06+SOC single point with band energies, 2 runs (8 atoms, 3×3×3 k-mesh, light settings): 2.0 min (bands at 12 k-points) and 2.4 min (bands at 18 k-points) on 16 vCPUs (AMD EPYC).", "BoltzTraP2, band interpolation and Boltzmann transport (8 atoms, 18 bands, 508 irreducible k-points): 9 s on 4 vCPUs (Intel Xeon).", "BoltzTraP2, band interpolation and search for valleys (8 atoms, 18 bands, 508 irreducible k-points): 4 s on 4 vCPUs (Intel Xeon).", "Together these used 2.1 vCPU-hours."]}}